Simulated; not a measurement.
{"formula": "CsRbPb2Bi2", "space_group": "Imm2", "property": "orbital make-up of the electronic states", "method": {"name": "r²SCAN+rVV10, with Löwdin's projections of the states", "program": "our DFT code", "known_error": "In our tests on 61 crystals, our DFT code and VASP agreed within 0.05 eV on a centre and 1 point on a share nine times in ten, but another choice of orbitals often changes a share by 10 to 60% of itself, and typically moves a centre by 0.1 eV, or by 0.3 for an early metal's d and 0.7 for a metal's p."}, "notes": ["Our DFT code projects the states on free atoms' orbitals, made orthogonal by Löwdin's method, and our own script averages over energy, so counts and shares are approximate.", "A shell's centre is the mean energy of the middle 80% of its filled states, over all its element's atoms, and its marks are the means around their 10% and 90% points. Its count includes its share of the bonds, so a formally empty shell has one too.", "Energies are from the valence-band top, and states are counted down to −17 eV. A shell may have gaps between its marks, so its centre is a mean and needn't be a level. Weight in a distant band can pull a mark far out, and the centre too.", "The shares of the highest filled and the lowest empty state are means over any states that are degenerate with them. Those within 0.3 eV can differ, since a flatter band nearby can outweigh that state.", "The rest of the states lies in shells that aren't named, such as most elements' outer s, or in no orbital, as between the atoms. Most metals' empty p shells aren't projected on, so their neighbours' counts and shares take in part of that weight.", "The empty d shell of Cs isn't projected on, so the other atoms' shares take in part of that weight.", "These states are calculated without spin–orbit coupling, which would split Bi 6p, Cs 5p, Pb 6p and Rb 4p, and could mix or swap the make-up of the band edges.", "The remaining notes are on the crystal's structure and ground state.", "The ground state's two gaps alone don't show whether spin–orbit coupling has inverted the bands.", "Without spin–orbit coupling, the gap in r²SCAN+rVV10 of a compound of Pb, Bi or Po can be far wider than the real one, as it is in PbTe and Bi₂Te₃."], "structure": {"cell": {"a": 6.875, "b": 7.114, "c": 9.912}, "sites": [["Cs", "2a", 0, 0, 0], ["Rb", "2b", 0, 0.5, 0.2546], ["Pb", "4d", 0, 0.2207, 0.6087], ["Bi", "4c", 0.2219, 0, 0.3845]], "relaxed_in": "r²SCAN+rVV10", "starting_structure": "a calculated one, made by putting other elements into a structure from the Materials Project or the Crystallography Open Database and relaxing it with the learned potential PET-OMat"}, "values": {"filled_shells": {"Cs 5p": {"electrons_per_atom": 6.0, "centre_eV": -9.65, "lower_mark_eV": -9.8, "upper_mark_eV": -9.4}, "Rb 4p": {"electrons_per_atom": 6.0, "centre_eV": -12.46, "lower_mark_eV": -12.6, "upper_mark_eV": -12.3}, "Pb 6s": {"electrons_per_atom": 1.8, "centre_eV": -7.89, "lower_mark_eV": -9.9, "upper_mark_eV": -4.3}, "Pb 6p": {"electrons_per_atom": 2.5, "centre_eV": -1.75, "lower_mark_eV": null, "upper_mark_eV": -0.4}, "Bi 6s": {"electrons_per_atom": 1.8, "centre_eV": -10.5, "lower_mark_eV": -12.2, "upper_mark_eV": -7.2}, "Bi 6p": {"electrons_per_atom": 3.4, "centre_eV": -1.97, "lower_mark_eV": -5.5, "upper_mark_eV": -0.8}}, "shares_within_0.3_eV_of_the_valence_band_top_percent": {"Pb 6p": 84, "Pb 6s": 5, "Bi 6p": 4, "the rest": 6}, "shares_within_0.3_eV_of_the_conduction_band_bottom_percent": {"Bi 6p": 76, "Pb 6p": 9, "Bi 6s": 6, "Pb 6s": 1, "the rest": 8}, "shares_of_the_highest_filled_state_percent": {"Pb 6p": 86, "Pb 6s": 5, "Bi 6p": 4, "the rest": 5}, "shares_of_the_lowest_empty_state_percent": {"Bi 6p": 80, "Bi 6s": 6, "Pb 6p": 5, "Pb 6s": 1, "the rest": 9}}, "ground_state": {"method": "r²SCAN+rVV10", "program": "our DFT code", "energy_above_hull_meV_per_atom": 12, "magnetic_order": "none"}, "notes_on_the_results": {"notes": ["Part of Pb 6p lies far down, among the s bands, which pull its lower mark down to −7.1 eV, so that isn't given as a value.", "The highest energy at which Cs 5p holds most of the states is −9.37 eV, and the next band begins 0.55 eV above that. The highest energy at which Rb 4p holds most of the states is −12.37 eV, and the next band begins 0.10 eV above that."]}, "run_times": {"this_property": ["Our DFT code, r²SCAN+rVV10 single point with density of states (6 atoms, 5×5×5 k-mesh, 10×10×10 k-mesh for the density of states): 31 s on 16 vCPUs (Intel Xeon)."]}}